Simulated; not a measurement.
{"subject": "A step of wet etching: the Si–O bond of Si(CH₃)(OH)₂–OSi(OH)₃, attacked in water by HF₂⁻ with NH₄⁺, with 3 further water molecules", "context": "The cluster is a free molecule that stands for one site of a low-k organosilicate, with no lattice to hold it. The etchant is met in buffered HF. Clusters and etchants are crossed systematically, so this needn't be a workable etch, and one step's rate isn't a film's etch rate.", "cluster_smiles": "C[Si:1](O)(O)[O:2][Si](O)(O)O", "etchant_smiles": "[F-:3].F.[NH4+]", "numbered_atoms": "1 is the centre, 2 leaves it, and 3 or an atom like it attacks. Protons on N, O, S and halogens are free to move, so the names are of the starting forms.", "total_charge": 0, "method": {"search": "A learned potential (OrbMol-v2), with a correction for the solvent that we fitted to DFT, searched at random for the complexes, intermediates and saddles, with protons passing directly or by way of the other molecules. It kept only paths on which the named etchant breaks the named bond, though a water may bind the centre too, and which leave the cluster's other bonds whole. So an attack by another of the molecules, on another bond or on a capping group may be faster. Most of that search ran on a quicker network that we taught to copy the potential, which then refined the lowest. All structures are closed shells, so no path by way of radicals, or of the solid's own electrons and holes, was searched.", "structures_and_vibrations": "B3LYP-D4 in PySCF, in a C-PCM continuum of water with SMD's radii (but at least 2 Å for metals), then converged the lowest candidates, followed each saddle downhill to both its ends by relaxations in short steps, and gave the vibrations, by differences of its forces. Its basis is def2-SVP on H to F, and def2-TZVP on heavier atoms without the main groups' f functions, with diffuse functions on N, chalcogens and halogens. Every structure, vibration and energy here is from DFT or beyond. ", "energies": "Final energies are single points by PySCF, in the def2-TZVPD basis with density fitting, in SMD's continuum of water at 25 °C, with SMD18's radii for Br and I and at least 2 Å for each metal. Elements past Kr have def2's scalar-relativistic core potentials, and there is no other relativity, no spin–orbit coupling and no counterpoise correction. The second continuum is C-PCM, with 1.2 times the van der Waals radii (1.32 Å for H, and at least 2.4 Å for metals) and no surface tensions. The values in a vacuum are on the same structures. There most ions with two or more negative charges don't bind their last electrons, which only the basis holds in. CCSD(T) is a composite estimate of its basis limit in a vacuum, with ωB97M-V's solvation energy added: Hartree–Fock in quadruple zeta, MP2's correlation extrapolated from triple and quadruple zeta (both by PySCF), and Psi4's DLPNO-CCSD(T) less its local MP2 in triple zeta, with its normal cut-offs, but for a tight one on pairs and looser ones on triples. The bases are jun-cc-pV(n+d)Z for H, B to F and Al to Cl, cc-pwCVnZ for the d block, and aug-cc-pwCVnZ less its highest diffuse shell for the heavier p block, with core potentials from Cu on. The d block's outer cores and the heavier p block's d shells are correlated, and other cores are frozen. On 14 small reactions of ours, the local approximation was 0.014 eV (0.6% of their mean size) from canonical CCSD(T) on average, and at most 0.04 eV (3%), and bound every complex a little too weakly.", "charges_and_bond_orders": "Charges, Wiberg's bond orders (both in intrinsic atomic orbitals) and frontier levels are ωB97M-V's in SMD. Atoms are numbered by their lines in that point's own structure, and angles are in degrees.", "free_energies": "A free energy adds to each method's energy the zero-point and thermal terms of a rigid rotor and harmonic oscillator, with Grimme's free-rotor entropy for soft modes, at 1 mol/L. Each state is the lowest arrangement that was found for it, with no symmetry number or entropy of conformers, so values are for one bond. Changes of conformer and of hydrogen bonds, the moves of protons away from an intermediate's centre or within the reactants' and products' complexes, and a metal's uptake of water are all taken to be fast.", "barriers_and_rates": "The barrier is the largest rise in free energy along the path, from the separate reactants, their complex, or any intermediate that is reached before that rise's top. B3LYP-D4, with estimated thermal terms, judges which minima off the path are so reached. But where such a minimum seemed deep enough to raise the barrier, and its way in lay within about 30 kJ/mol of that top, ωB97M-V at 25 °C settles it for all methods. Every method's barrier is along the path that is lowest by ωB97M-V, which needn't be its own lowest. Rates are Eyring's, with no tunnelling or recrossing. The continuum is that of pure water at 25 °C at every temperature, which is a rough stand-in for a hot or concentrated bath, and its own entropy is counted in the energy. Bringing molecules together costs a gas's entropy here, so a barrier from the separate reactants probably grows too fast with temperature, by roughly 15 kJ/mol in 100 K, and these rates give no reliable activation energy."}, "known_errors": "These calculations missed their check against measurements, in every method. On 31 measured rates of molecules in water, ωB97M-V's barriers are 13 kJ/mol (17%) off on average, which is over a hundredfold in rate. It orders 49 of 53 clearly different pairs of molecules' rates rightly, but its differences are about as far off as the measured ones are large. Against 19 etch rates of Si, Ge and their compounds, each taken as one site's barrier, it's 27 kJ/mol (30%) off, and orders only 16 of 21 clear pairs rightly, so it doesn't predict selectivities. Its 22 activation energies are 30 kJ/mol (51%) too low on average. No molecule tested an oxidation, fluoride's attack on Si, or any bond of Si or Ge but Si–O, and nothing tested HfO₂, ZrO₂, a low-k film or any III–V compound but AlN. For Si–O bonds, ωB97M-V's barriers are 13 kJ/mol (19%) too high on average for four methylsiloxanes with H₃O⁺ and OH⁻, but 30 (30%) too low against six etch rates of silica. In our own tests, three new searches in place of the one, with an earlier and less thorough way of following them up, moved 102 barriers by 4 kJ/mol (6%) on average, 13 of them by over 10, and by at most 26. Converging and vibrating the structures again in a triple-zeta basis on every atom moved 21 smaller cases' barriers by 1.2 kJ/mol (1.4%) on average, and by at most 4. The forces leave out the grid's response. Adding it, on a finer grid, moved 34 structures' free energies by 0.3 kJ/mol on average (0.4% of a typical barrier), and by at most 3.", "separate_reactants": {"about": "The zero of every level is the cluster alone at 1 mol/L, and the etchant together with its waters at 1 mol/L, each in the continuum. That leaves out the coming together of HF₂⁻ and NH₄⁺ from a dilute bath, whose free energy is +11 kJ/mol by ωB97M-V at 1 mol/L, from three waters round each.", "cluster": {"centre": "Si2", "centre's_charge": 1.86, "centre's_neighbours": [{"atoms": "Si2–O5", "group": "O(Si), which leaves", "length_ang": 1.644, "bond_order": 0.7, "charge": -1.02, "hydrogen_bonds_accepted": 0}, {"atoms": "Si2–C1", "group": "CH₃", "length_ang": 1.836, "bond_order": 0.81, "charge": -0.94, "angle_from_the_leaving_atom": 112}, {"atoms": "Si2–O3", "group": "OH", "length_ang": 1.657, "bond_order": 0.72, "charge": -0.9, "hydrogen_bonds_accepted": 1, "angle_from_the_leaving_atom": 102}, {"atoms": "Si2–O4", "group": "OH", "length_ang": 1.644, "bond_order": 0.77, "charge": -0.91, "hydrogen_bonds_accepted": 0, "angle_from_the_leaving_atom": 110}], "highest_filled_eV": -11.26, "lowest_empty_eV": 0.559}, "etchant_with_its_waters": {"molecules": "HF₂⁻ + NH₄⁺ + 3 H₂O", "highest_filled_eV": -11.541}}, "mechanism": "associative: the centre takes a new group, and the bond breaks afterwards", "lowest_path_found": [{"point": "the reactants' complex", "molecules": "Si₂CH₈O₆ + HF₂⁻ + NH₄⁺ + 3 H₂O", "free_energy_at_25_C_kJ_per_mol": {"ωB97M-V": 2.3, "PBE0-D3(BJ)": -6.5, "r²SCAN-D4": -9.5, "LC-ωPBE-D3(BJ)": 5.1, "ωB97M-V in C-PCM": -0.3}, "energy_without_thermal_terms_by_ωB97M-V_kJ_per_mol": -74.5, "centre": "Si2", "centre's_charge": 1.84, "centre's_neighbours": [{"atoms": "Si2–O5", "group": "O(Si), which leaves", "length_ang": 1.644, "bond_order": 0.69, "charge": -1.02, "hydrogen_bonds_accepted": 0}, {"atoms": "Si2–C1", "group": "CH₃", "length_ang": 1.839, "bond_order": 0.81, "charge": -0.94, "angle_from_the_leaving_atom": 109}, {"atoms": "Si2–O3", "group": "OH", "length_ang": 1.651, "bond_order": 0.74, "charge": -0.91, "hydrogen_bonds_accepted": 1, "angle_from_the_leaving_atom": 108}, {"atoms": "Si2–O4", "group": "OH", "length_ang": 1.641, "bond_order": 0.78, "charge": -0.93, "hydrogen_bonds_accepted": 0, "angle_from_the_leaving_atom": 110}]}, {"point": "saddle 1", "what": "Between the two ends of its descents, Si2–F10 forms, H24 moves from F11 to O13 and H29 moves from O13 to O4.", "unstable_mode_per_cm": "155i", "that_mode_mostly_changes": ["Si2–F10"], "free_energy_at_25_C_kJ_per_mol": {"ωB97M-V": 55.7, "PBE0-D3(BJ)": 53.5, "r²SCAN-D4": 43.6, "LC-ωPBE-D3(BJ)": 57.6, "ωB97M-V in C-PCM": 60.7}, "energy_without_thermal_terms_by_ωB97M-V_kJ_per_mol": -24.3, "centre": "Si2", "centre's_charge": 1.81, "centre's_neighbours": [{"atoms": "Si2–O5", "group": "O(Si), which leaves", "length_ang": 1.651, "bond_order": 0.7, "charge": -1.01, "hydrogen_bonds_accepted": 0}, {"atoms": "Si2–C1", "group": "CH₃", "length_ang": 1.856, "bond_order": 0.81, "charge": -0.92, "angle_from_the_leaving_atom": 120}, {"atoms": "Si2–O3", "group": "OH", "length_ang": 1.673, "bond_order": 0.71, "charge": -0.89, "hydrogen_bonds_accepted": 1, "angle_from_the_leaving_atom": 116}, {"atoms": "Si2–O4", "group": "OH", "length_ang": 1.728, "bond_order": 0.59, "charge": -0.86, "hydrogen_bonds_accepted": 1, "angle_from_the_leaving_atom": 93}, {"atoms": "Si2–F10", "group": "F", "length_ang": 2.155, "bond_order": 0.23, "charge": -0.67, "hydrogen_bonds_accepted": 2, "angle_from_the_leaving_atom": 85}], "other_changing_bonds": [{"atoms": "O4–H29", "length_ang": 1.476, "bond_order": 0.21}, {"atoms": "F11–H24", "length_ang": 1.25, "bond_order": 0.32}, {"atoms": "O13–H24", "length_ang": 1.116, "bond_order": 0.51}, {"atoms": "O13–H29", "length_ang": 1.042, "bond_order": 0.62}]}, {"point": "intermediate 1", "what": "an adduct", "molecules": "Si₂CH₉O₆F + F⁻ + NH₄⁺ + 3 H₂O", "free_energy_at_25_C_kJ_per_mol": {"ωB97M-V": 26.3, "PBE0-D3(BJ)": 29.9, "r²SCAN-D4": 21.0, "LC-ωPBE-D3(BJ)": 32.4, "ωB97M-V in C-PCM": 30.6}, "energy_without_thermal_terms_by_ωB97M-V_kJ_per_mol": -57.8, "centre": "Si2", "centre's_charge": 1.82, "centre's_neighbours": [{"atoms": "Si2–O5", "group": "O(Si), which leaves", "length_ang": 1.654, "bond_order": 0.69, "charge": -1.02, "hydrogen_bonds_accepted": 0}, {"atoms": "Si2–C1", "group": "CH₃", "length_ang": 1.858, "bond_order": 0.81, "charge": -0.92, "angle_from_the_leaving_atom": 118}, {"atoms": "Si2–O3", "group": "OH", "length_ang": 1.68, "bond_order": 0.71, "charge": -0.89, "hydrogen_bonds_accepted": 1, "angle_from_the_leaving_atom": 117}, {"atoms": "Si2–O4", "group": "OH₂", "length_ang": 1.98, "bond_order": 0.35, "charge": -0.73, "hydrogen_bonds_accepted": 0, "angle_from_the_leaving_atom": 89}, {"atoms": "Si2–F10", "group": "F", "length_ang": 1.738, "bond_order": 0.48, "charge": -0.62, "hydrogen_bonds_accepted": 1, "angle_from_the_leaving_atom": 93}]}, {"point": "saddle 2", "what": "Between the two ends of its descents, H29 moves from O4 to O13.", "unstable_mode_per_cm": "460i", "that_mode_mostly_changes": ["O13–H29", "O4–H29"], "free_energy_at_25_C_kJ_per_mol": {"ωB97M-V": 48.2, "PBE0-D3(BJ)": 45.7, "r²SCAN-D4": 34.7, "LC-ωPBE-D3(BJ)": 47.3, "ωB97M-V in C-PCM": 50.8}, "energy_without_thermal_terms_by_ωB97M-V_kJ_per_mol": -22.6, "centre": "Si2", "centre's_charge": 1.83, "centre's_neighbours": [{"atoms": "Si2–O5", "group": "O(Si), which leaves", "length_ang": 1.742, "bond_order": 0.55, "charge": -1.05, "hydrogen_bonds_accepted": 0}, {"atoms": "Si2–C1", "group": "CH₃", "length_ang": 1.871, "bond_order": 0.78, "charge": -0.92, "angle_from_the_leaving_atom": 94}, {"atoms": "Si2–O3", "group": "OH", "length_ang": 1.71, "bond_order": 0.66, "charge": -0.87, "hydrogen_bonds_accepted": 2, "angle_from_the_leaving_atom": 91}, {"atoms": "Si2–O4", "group": "OH₂", "length_ang": 1.733, "bond_order": 0.59, "charge": -0.76, "hydrogen_bonds_accepted": 0, "angle_from_the_leaving_atom": 87}, {"atoms": "Si2–F10", "group": "F", "length_ang": 1.754, "bond_order": 0.47, "charge": -0.67, "hydrogen_bonds_accepted": 0, "angle_from_the_leaving_atom": 172}], "other_changing_bonds": [{"atoms": "O4–H29", "length_ang": 1.169, "bond_order": 0.45}, {"atoms": "O13–H29", "length_ang": 1.247, "bond_order": 0.39}]}, {"point": "intermediate 2", "what": "an adduct", "molecules": "Si₂CH₈O₆F⁻ + F⁻ + NH₄⁺ + H₃O⁺ + 2 H₂O", "free_energy_at_25_C_kJ_per_mol": {"ωB97M-V": 41.7, "PBE0-D3(BJ)": 38.8, "r²SCAN-D4": 29.8, "LC-ωPBE-D3(BJ)": 41.2, "ωB97M-V in C-PCM": 44.0}, "energy_without_thermal_terms_by_ωB97M-V_kJ_per_mol": -45.7, "centre": "Si2", "centre's_charge": 1.83, "centre's_neighbours": [{"atoms": "Si2–O5", "group": "O(Si), which leaves", "length_ang": 1.74, "bond_order": 0.54, "charge": -1.04, "hydrogen_bonds_accepted": 0}, {"atoms": "Si2–C1", "group": "CH₃", "length_ang": 1.874, "bond_order": 0.77, "charge": -0.93, "angle_from_the_leaving_atom": 96}, {"atoms": "Si2–O3", "group": "OH", "length_ang": 1.716, "bond_order": 0.64, "charge": -0.85, "hydrogen_bonds_accepted": 2, "angle_from_the_leaving_atom": 88}, {"atoms": "Si2–O4", "group": "OH", "length_ang": 1.709, "bond_order": 0.65, "charge": -0.84, "hydrogen_bonds_accepted": 1, "angle_from_the_leaving_atom": 88}, {"atoms": "Si2–F10", "group": "F", "length_ang": 1.773, "bond_order": 0.46, "charge": -0.68, "hydrogen_bonds_accepted": 0, "angle_from_the_leaving_atom": 171}]}, {"point": "saddle 3", "what": "Between the two ends of its descents, H29 moves from O13 to O5.", "unstable_mode_per_cm": "651i", "that_mode_mostly_changes": ["O13–H29", "O5–H29"], "free_energy_at_25_C_kJ_per_mol": {"ωB97M-V": 50.9, "PBE0-D3(BJ)": 47.6, "r²SCAN-D4": 37.5, "LC-ωPBE-D3(BJ)": 53.4, "ωB97M-V in C-PCM": 52.8}, "energy_without_thermal_terms_by_ωB97M-V_kJ_per_mol": -31.5, "centre": "Si2", "centre's_charge": 1.83, "centre's_neighbours": [{"atoms": "Si2–O5", "group": "OH(Si), which leaves", "length_ang": 1.897, "bond_order": 0.4, "charge": -0.93, "hydrogen_bonds_accepted": 0}, {"atoms": "Si2–C1", "group": "CH₃", "length_ang": 1.864, "bond_order": 0.78, "charge": -0.93, "angle_from_the_leaving_atom": 91}, {"atoms": "Si2–O3", "group": "OH", "length_ang": 1.705, "bond_order": 0.65, "charge": -0.84, "hydrogen_bonds_accepted": 2, "angle_from_the_leaving_atom": 86}, {"atoms": "Si2–O4", "group": "OH", "length_ang": 1.678, "bond_order": 0.71, "charge": -0.89, "hydrogen_bonds_accepted": 0, "angle_from_the_leaving_atom": 86}, {"atoms": "Si2–F10", "group": "F", "length_ang": 1.733, "bond_order": 0.49, "charge": -0.66, "hydrogen_bonds_accepted": 0, "angle_from_the_leaving_atom": 174}], "other_changing_bonds": [{"atoms": "O5–H29", "length_ang": 1.195, "bond_order": 0.43}, {"atoms": "O13–H29", "length_ang": 1.229, "bond_order": 0.41}]}, {"point": "intermediate 3", "what": "an adduct", "molecules": "Si₂CH₉O₆F + F⁻ + NH₄⁺ + 3 H₂O", "free_energy_at_25_C_kJ_per_mol": {"ωB97M-V": 47.8, "PBE0-D3(BJ)": 48.8, "r²SCAN-D4": 40.6, "LC-ωPBE-D3(BJ)": 53.5, "ωB97M-V in C-PCM": 48.3}, "energy_without_thermal_terms_by_ωB97M-V_kJ_per_mol": -38.9, "centre": "Si2", "centre's_charge": 1.84, "centre's_neighbours": [{"atoms": "Si2–O5", "group": "OH(Si), which leaves", "length_ang": 2.007, "bond_order": 0.32, "charge": -0.87, "hydrogen_bonds_accepted": 0}, {"atoms": "Si2–C1", "group": "CH₃", "length_ang": 1.858, "bond_order": 0.8, "charge": -0.93, "angle_from_the_leaving_atom": 88}, {"atoms": "Si2–O3", "group": "OH", "length_ang": 1.693, "bond_order": 0.67, "charge": -0.85, "hydrogen_bonds_accepted": 2, "angle_from_the_leaving_atom": 84}, {"atoms": "Si2–O4", "group": "OH", "length_ang": 1.668, "bond_order": 0.72, "charge": -0.89, "hydrogen_bonds_accepted": 0, "angle_from_the_leaving_atom": 83}, {"atoms": "Si2–F10", "group": "F", "length_ang": 1.704, "bond_order": 0.52, "charge": -0.64, "hydrogen_bonds_accepted": 0, "angle_from_the_leaving_atom": 174}]}, {"point": "saddle 4", "what": "Between the two ends of its descents, Si2–O5 breaks.", "unstable_mode_per_cm": "113i", "that_mode_mostly_changes": ["Si2–O5"], "free_energy_at_25_C_kJ_per_mol": {"ωB97M-V": 45.4, "PBE0-D3(BJ)": 49.4, "r²SCAN-D4": 41.2, "LC-ωPBE-D3(BJ)": 54.1, "ωB97M-V in C-PCM": 47.3}, "energy_without_thermal_terms_by_ωB97M-V_kJ_per_mol": -37.8, "note": "By ωB97M-V, with the thermal terms, it lies under a neighbouring minimum, and so is no barrier from that side.", "centre": "Si2", "centre's_charge": 1.86, "centre's_neighbours": [{"atoms": "Si2–O5", "group": "OH(Si), which leaves", "length_ang": 2.294, "bond_order": 0.19, "charge": -0.89, "hydrogen_bonds_accepted": 0}, {"atoms": "Si2–C1", "group": "CH₃", "length_ang": 1.847, "bond_order": 0.81, "charge": -0.93, "angle_from_the_leaving_atom": 83}, {"atoms": "Si2–O3", "group": "OH", "length_ang": 1.678, "bond_order": 0.68, "charge": -0.85, "hydrogen_bonds_accepted": 2, "angle_from_the_leaving_atom": 80}, {"atoms": "Si2–O4", "group": "OH", "length_ang": 1.654, "bond_order": 0.74, "charge": -0.89, "hydrogen_bonds_accepted": 0, "angle_from_the_leaving_atom": 79}, {"atoms": "Si2–F10", "group": "F", "length_ang": 1.666, "bond_order": 0.57, "charge": -0.62, "hydrogen_bonds_accepted": 0, "angle_from_the_leaving_atom": 175}]}, {"point": "the products' complex", "molecules": "SiCH₅O₂F + SiH₄O₄ + F⁻ + NH₄⁺ + 3 H₂O", "free_energy_at_25_C_kJ_per_mol": {"ωB97M-V": 9.7, "PBE0-D3(BJ)": 4.1, "r²SCAN-D4": -1.6, "LC-ωPBE-D3(BJ)": 14.5, "ωB97M-V in C-PCM": 10.1}, "energy_without_thermal_terms_by_ωB97M-V_kJ_per_mol": -65.4, "centre": "Si2", "centre's_charge": 1.9, "centre's_neighbours": [{"atoms": "Si2–O5", "group": "OH(Si), which leaves", "length_ang": 3.627, "bond_order": 0, "charge": -0.91, "hydrogen_bonds_accepted": 1}, {"atoms": "Si2–C1", "group": "CH₃", "length_ang": 1.835, "bond_order": 0.81, "charge": -0.95}, {"atoms": "Si2–O3", "group": "OH", "length_ang": 1.639, "bond_order": 0.77, "charge": -0.91, "hydrogen_bonds_accepted": 1}, {"atoms": "Si2–O4", "group": "OH", "length_ang": 1.632, "bond_order": 0.78, "charge": -0.92, "hydrogen_bonds_accepted": 1}, {"atoms": "Si2–F10", "group": "F", "length_ang": 1.628, "bond_order": 0.6, "charge": -0.6, "hydrogen_bonds_accepted": 0}]}], "barrier": {"at_25_C_kJ_per_mol": {"ωB97M-V": 55.7, "PBE0-D3(BJ)": 59.9, "r²SCAN-D4": 53.1, "LC-ωPBE-D3(BJ)": 57.6, "ωB97M-V in C-PCM": 61.0}, "range_over_the_methods_kJ_per_mol": 7.9, "that_range_as_percent_of_ωB97M-V's_barrier": 14, "by_ωB97M-V_it_runs": "from the separate reactants to saddle 1", "its_parts_by_ωB97M-V_kJ_per_mol": {"energy_in_a_vacuum": -45.1, "the_continuum": 20.8, "zero_point_energy": 16.3, "thermal_enthalpy": -6.9, "minus_T_times_entropy": 70.5}, "the_same_rise_by_the_structures'_B3LYP-D4_kJ_per_mol": 48.9}, "rates": [{"celsius": 25, "barrier_by_ωB97M-V_kJ_per_mol": 55.7, "log10_of_the_rate_per_second_with_1_mol_per_L_of_etchant_with_its_parts_together": {"ωB97M-V": 3.0, "PBE0-D3(BJ)": 2.3, "r²SCAN-D4": 3.5, "LC-ωPBE-D3(BJ)": 2.7, "ωB97M-V in C-PCM": 2.1}}, {"celsius": 80, "barrier_by_ωB97M-V_kJ_per_mol": 68.9, "log10_of_the_rate_per_second_with_1_mol_per_L_of_etchant_with_its_parts_together": {"ωB97M-V": 2.7, "PBE0-D3(BJ)": 3.0, "r²SCAN-D4": 4.5, "LC-ωPBE-D3(BJ)": 2.4, "ωB97M-V in C-PCM": 1.9}}], "another_path": {"mechanism": "associative: the centre takes a new group, and the bond breaks afterwards", "points": ["the reactants' complex", {"point": "saddle 5", "what": "Between the two ends of its descents, Si2–F10 forms.", "unstable_mode_per_cm": "158i", "that_mode_mostly_changes": ["Si2–F10"], "free_energy_at_25_C_kJ_per_mol": {"ωB97M-V": 57.9, "PBE0-D3(BJ)": 57.4, "r²SCAN-D4": 45.1, "LC-ωPBE-D3(BJ)": 60.6, "ωB97M-V in C-PCM": 63.8}, "energy_without_thermal_terms_by_ωB97M-V_kJ_per_mol": -27.7, "centre": "Si2", "centre's_charge": 1.81, "centre's_neighbours": [{"atoms": "Si2–O5", "group": "O(Si), which leaves", "length_ang": 1.648, "bond_order": 0.7, "charge": -1.01, "hydrogen_bonds_accepted": 0}, {"atoms": "Si2–C1", "group": "CH₃", "length_ang": 1.855, "bond_order": 0.8, "charge": -0.92, "angle_from_the_leaving_atom": 119}, {"atoms": "Si2–O3", "group": "OH", "length_ang": 1.676, "bond_order": 0.7, "charge": -0.88, "hydrogen_bonds_accepted": 1, "angle_from_the_leaving_atom": 118}, {"atoms": "Si2–O4", "group": "OH", "length_ang": 1.725, "bond_order": 0.6, "charge": -0.87, "hydrogen_bonds_accepted": 1, "angle_from_the_leaving_atom": 93}, {"atoms": "Si2–F10", "group": "F", "length_ang": 2.165, "bond_order": 0.23, "charge": -0.68, "hydrogen_bonds_accepted": 2, "angle_from_the_leaving_atom": 84}]}, "intermediate 2", "saddle 3", "intermediate 3", "saddle 4", "the products' complex"], "barrier_at_25_C_kJ_per_mol": {"ωB97M-V": 57.9, "PBE0-D3(BJ)": 63.9, "r²SCAN-D4": 54.6, "LC-ωPBE-D3(BJ)": 60.6, "ωB97M-V in C-PCM": 64.1}}, "net_reaction": {"about": "That bond's reaction with the neutral reagent, between separate molecules in the continuum with no explicit water, each at 1 mol/L but for water, which is pure. Against eight measured equilibria, ωB97M-V's net reactions are 28 kJ/mol (109%) too favourable for the four in which HF replaces a borate's OH, and 6 (47%) off on average for the rest. Against the NBS tables (Wagman et al., J. Phys. Chem. Ref. Data 11, Suppl. 2, 1982), ωB97M-V in SMD hydrates a lone HF 14 kJ/mol (43%) too weakly, and a water 4 kJ/mol (16%) too strongly, which by itself makes the side with HF too high.", "smiles": "C[Si](O)(O)O[Si](O)(O)O + F >> C[Si](O)(O)F + O[Si](O)(O)O", "free_energy_at_25_C_kJ_per_mol": {"ωB97M-V": -35.1, "PBE0-D3(BJ)": -32.9, "r²SCAN-D4": -37.4, "LC-ωPBE-D3(BJ)": -32.6, "CCSD(T)": -33.5, "ωB97M-V in C-PCM": -30.2}, "energy_without_thermal_terms_by_ωB97M-V_kJ_per_mol": -24.3}, "other_saddles_or_held_points": {"about": "These are the structures' own B3LYP-D4 energies, with no thermal terms, above the reactants' complex. None is on the paths above.", "list": [{"between": ["the products' complex", "intermediate 2"], "is_a_saddle": true, "energy_kJ_per_mol": 69.6, "changing_bonds_ang": ["Si–O 1.89", "O–H 1.24", "F–H 1.41", "O–H 1.04", "O–H 1.19"]}]}, "starts_in_the_search": 10455, "series": ["Si–OSi(OH)₃, with OH or CH₃ on the centre, in which what changes is the number of CH₃ groups on the centre", "Si(CH₃)(OH)₂–OSi(OH)₃ with each etchant"], "structures_ang": {"the separate cluster": ["C 2.202 -0.424 -1.219", "Si 0.747 -0.861 -0.187", "O -0.533 -1.465 -1.049", "O 1.252 -1.930 0.954", "O 0.080 0.462 0.525", "Si -1.331 1.271 0.646", "O -1.255 2.757 -0.022", "O -1.730 1.491 2.215", "O -2.477 0.441 -0.173", "H 3.002 0.012 -0.599", "H 1.919 0.311 -1.988", "H 2.605 -1.317 -1.722", "H -0.440 -2.293 -1.544", "H 0.608 -2.295 1.581", "H -0.762 3.458 0.430", "H -1.741 0.724 2.807", "H -2.147 -0.343 -0.656"], "the reactants' complex": ["C -2.589 2.226 2.252", "Si -1.219 1.584 1.208", "O -0.316 0.483 2.045", "O -0.274 2.831 0.713", "O -1.862 0.816 -0.096", "Si -1.792 -0.009 -1.485", "O -1.049 -1.452 -1.250", "O -3.352 -0.189 -1.951", "O -1.012 0.785 -2.675", "F 2.048 2.192 -0.498", "F 1.632 1.069 -2.442", "N 1.693 -1.672 -1.974", "O 2.310 0.478 1.632", "O 2.242 -2.163 0.769", "O -0.466 -2.122 1.280", "H -3.223 1.396 2.604", "H -3.224 2.922 1.681", "H -2.196 2.757 3.134", "H 0.682 0.511 1.939", "H 0.569 2.640 0.241", "H -0.931 -1.778 -0.317", "H -3.536 -0.681 -2.764", "H -0.034 0.907 -2.613", "H 1.853 1.644 -1.461", "H 2.090 -1.906 -1.040", "H 0.661 -1.767 -1.901", "H 1.894 -0.682 -2.211", "H 2.069 -2.298 -2.692", "H 2.362 1.048 0.836", "H 2.417 -0.445 1.307", "H 2.770 -2.868 1.172", "H 1.307 -2.327 1.040", "H -1.011 -2.707 1.827", "H -0.514 -1.222 1.692"], "saddle 1": ["C 0.858 -1.994 -2.475", "Si 0.806 -0.722 -1.124", "O 1.958 -0.743 0.089", "O 1.434 0.677 -1.922", "O -0.623 0.018 -0.758", "Si -1.835 0.033 0.330", "O -2.217 1.549 0.766", "O -3.192 -0.624 -0.300", "O -1.330 -0.822 1.653", "F 0.030 -2.352 0.052", "F -0.151 3.162 0.670", "N 1.671 1.494 1.907", "O 0.610 3.029 -1.566", "O -0.036 0.271 3.806", "O -2.302 -3.161 -0.890", "H 1.368 -2.908 -2.139", "H -0.168 -2.275 -2.761", "H 1.370 -1.610 -3.370", "H 1.847 -1.507 0.677", "H 2.322 0.612 -2.301", "H -1.473 2.207 0.777", "H -3.063 -1.566 -0.577", "H -0.757 -1.568 1.342", "H 0.232 3.109 -0.519", "H 1.064 2.197 1.434", "H 1.136 1.090 2.709", "H 1.900 0.729 1.240", "H 2.532 1.937 2.240", "H 0.949 2.057 -1.727", "H -0.131 3.183 -2.176", "H -0.585 -0.120 3.084", "H -0.622 0.898 4.257", "H -1.379 -2.963 -0.586", "H -2.223 -3.315 -1.844"], "intermediate 1": ["C -2.450 0.319 -2.043", "Si -1.501 -0.329 -0.583", "O -1.027 -1.932 -0.412", "O 0.141 -0.207 -1.683", "O -0.849 0.765 0.473", "Si 0.117 1.038 1.747", "O 1.649 1.331 1.277", "O 0.114 -0.259 2.747", "O -0.424 2.327 2.601", "F -2.902 -0.603 0.407", "F 2.433 -0.437 -0.471", "N 1.391 -2.346 1.097", "O 0.791 2.141 -2.748", "O 3.341 1.549 -1.970", "O -2.342 -1.344 2.985", "H -2.533 -0.471 -2.807", "H -1.940 1.174 -2.513", "H -3.466 0.628 -1.759", "H -1.671 -2.463 0.079", "H 0.281 0.692 -2.101", "H 2.033 0.698 0.612", "H -0.772 -0.675 2.925", "H -0.544 3.171 2.142", "H 1.013 -0.391 -1.225", "H 1.857 -3.232 1.308", "H 0.523 -2.496 0.550", "H 1.130 -1.849 1.964", "H 2.001 -1.717 0.521", "H 1.748 2.043 -2.509", "H 0.473 2.893 -2.225", "H 3.898 1.216 -2.690", "H 3.094 0.751 -1.436", "H -2.909 -0.897 3.632", "H -2.699 -1.088 2.108"], "saddle 2": ["C -1.828 -1.996 -1.608", "Si -0.378 -1.440 -0.563", "O -0.242 -1.876 1.084", "O 0.913 -0.516 -1.256", "O -1.118 0.073 -0.118", "Si -1.892 0.853 1.047", "O -1.253 2.341 1.316", "O -3.447 1.232 0.660", "O -1.856 -0.068 2.416", "F 0.578 -2.854 -0.966", "F 1.294 2.153 1.625", "N 1.714 -0.289 2.499", "O 1.396 1.823 -0.894", "O -0.754 3.456 -1.242", "O 3.145 -1.578 -2.270", "H -2.742 -1.998 -0.991", "H -2.000 -1.263 -2.414", "H -1.705 -2.990 -2.059", "H 0.104 -2.770 1.218", "H 1.709 -0.977 -1.640", "H -0.268 2.333 1.507", "H -4.044 0.501 0.443", "H -1.348 -0.893 2.261", "H 1.430 1.962 0.107", "H 1.570 0.715 2.174", "H 2.663 -0.597 2.267", "H 1.584 -0.351 3.514", "H 1.026 -0.910 2.025", "H 1.108 0.625 -1.083", "H 0.636 2.392 -1.186", "H -1.446 3.168 -1.858", "H -1.079 3.188 -0.353", "H 3.024 -2.442 -2.695", "H 3.509 -1.009 -2.967"], "intermediate 2": ["C -1.328 -1.452 -2.142", "Si 0.304 -1.269 -1.238", "O 0.663 -2.264 0.114", "O 1.483 -0.160 -1.784", "O -0.254 -0.055 -0.124", "Si -1.447 0.745 0.567", "O -0.858 1.705 1.755", "O -2.203 1.798 -0.477", "O -2.619 -0.239 1.153", "F 1.105 -2.489 -2.246", "F 1.751 1.905 1.587", "N 1.726 -0.718 2.239", "O 1.851 2.167 -0.818", "O -0.282 3.485 -1.537", "O -1.457 -2.603 1.837", "H -2.098 -1.806 -1.437", "H -1.664 -0.466 -2.505", "H -1.296 -2.145 -2.994", "H 1.112 -3.089 -0.124", "H 2.106 -0.516 -2.434", "H 0.124 1.851 1.742", "H -2.728 1.408 -1.193", "H -2.287 -1.119 1.468", "H 1.827 2.065 0.237", "H 1.795 0.292 1.956", "H 2.646 -1.061 2.535", "H 1.077 -0.799 3.029", "H 1.369 -1.298 1.447", "H 1.713 1.228 -1.216", "H 1.043 2.718 -1.091", "H -0.359 4.360 -1.126", "H -1.041 2.962 -1.184", "H -0.659 -2.537 1.258", "H -1.113 -2.605 2.743"], "saddle 3": ["C -0.974 -2.964 0.168", "Si -0.494 -1.748 -1.161", "O 1.069 -1.068 -1.131", "O -1.624 -1.161 -2.254", "O -1.012 -0.300 -0.050", "Si -2.046 0.960 -0.358", "O -3.505 0.434 -0.891", "O -2.380 1.721 1.039", "O -1.382 1.955 -1.470", "F 0.050 -2.940 -2.295", "F -0.352 2.172 2.534", "N 1.901 2.275 1.100", "O -0.100 -0.320 2.195", "O 1.282 1.609 -1.606", "O 2.395 -0.608 1.257", "H -0.353 -2.812 1.065", "H -2.020 -2.801 0.473", "H -0.860 -4.008 -0.157", "H 1.686 -1.566 -1.690", "H -1.649 -1.645 -3.092", "H -3.402 -0.203 -1.620", "H -1.616 1.993 1.629", "H -0.400 1.904 -1.592", "H 0.869 -0.484 2.042", "H 1.008 2.348 1.657", "H 2.517 3.068 1.299", "H 1.690 2.230 0.083", "H 2.369 1.389 1.348", "H -0.572 -0.340 1.060", "H -0.173 0.653 2.467", "H 1.294 0.624 -1.503", "H 1.778 1.807 -2.414", "H 2.992 -1.333 1.495", "H 2.014 -0.840 0.376"], "intermediate 3": ["C -0.941 -2.976 0.119", "Si -0.421 -1.807 -1.227", "O 1.110 -1.089 -1.136", "O -1.541 -1.143 -2.270", "O -0.988 -0.289 -0.044", "Si -2.057 0.964 -0.350", "O -3.492 0.388 -0.884", "O -2.395 1.706 1.048", "O -1.395 1.946 -1.468", "F 0.111 -2.969 -2.354", "F -0.423 2.249 2.527", "N 1.827 2.264 1.115", "O -0.116 -0.346 2.358", "O 1.261 1.612 -1.621", "O 2.409 -0.577 1.285", "H -0.386 -2.770 1.048", "H -2.010 -2.843 0.345", "H -0.768 -4.025 -0.163", "H 1.766 -1.556 -1.678", "H -1.580 -1.564 -3.141", "H -3.383 -0.230 -1.627", "H -1.629 1.995 1.643", "H -0.412 1.896 -1.597", "H 0.841 -0.488 2.180", "H 2.275 1.362 1.348", "H 1.629 2.245 0.096", "H 2.458 3.039 1.336", "H 0.927 2.349 1.667", "H -0.643 -0.353 0.930", "H -0.198 0.620 2.579", "H 1.749 1.820 -2.431", "H 1.298 0.630 -1.518", "H 3.098 -1.232 1.472", "H 2.022 -0.827 0.414"], "saddle 4": ["C -0.943 -2.945 0.084", "Si -0.356 -1.925 -1.339", "O 1.139 -1.175 -1.194", "O -1.464 -1.144 -2.288", "O -0.935 -0.172 0.022", "Si -2.028 1.023 -0.316", "O -3.446 0.398 -0.855", "O -2.413 1.826 1.041", "O -1.388 1.987 -1.471", "F 0.115 -3.091 -2.432", "F -0.428 2.307 2.538", "N 1.798 2.204 1.099", "O -0.151 -0.318 2.531", "O 1.265 1.559 -1.659", "O 2.325 -0.633 1.307", "H -0.371 -2.711 0.994", "H -2.003 -2.740 0.293", "H -0.826 -4.017 -0.137", "H 1.835 -1.597 -1.725", "H -1.533 -1.463 -3.201", "H -3.310 -0.234 -1.581", "H -1.650 2.086 1.651", "H -0.412 1.904 -1.621", "H 0.792 -0.478 2.312", "H 2.203 1.280 1.329", "H 1.601 2.198 0.080", "H 2.467 2.947 1.320", "H 0.905 2.332 1.655", "H -0.665 -0.290 0.986", "H -0.219 0.659 2.690", "H 1.770 1.763 -2.460", "H 1.292 0.579 -1.557", "H 3.068 -1.230 1.478", "H 1.965 -0.891 0.429"], "the products' complex": ["C 0.189 -3.623 2.744", "Si 0.339 -2.406 1.380", "O -1.084 -2.218 0.589", "O 0.975 -0.965 1.808", "O -1.469 0.294 -0.233", "Si -1.062 0.744 -1.753", "O -1.715 -0.343 -2.773", "O -1.673 2.223 -2.154", "O 0.538 0.939 -1.942", "F 1.405 -3.013 0.310", "F -0.418 1.134 1.895", "N 1.294 2.894 0.849", "O -0.214 4.349 -1.087", "O 2.427 0.369 -0.132", "O -1.396 -2.949 -2.109", "H -0.207 -4.580 2.368", "H 1.170 -3.811 3.207", "H -0.496 -3.246 3.521", "H -1.310 -1.302 0.268", "H -1.079 0.737 0.590", "H -1.617 -1.310 -2.567", "H -2.634 2.329 -2.218", "H 1.209 0.663 -1.263", "H 0.398 -0.137 1.916", "H 1.986 2.268 0.410", "H 0.803 3.456 0.118", "H 0.598 2.280 1.349", "H 1.763 3.518 1.512", "H -0.766 3.660 -1.521", "H 0.321 4.725 -1.803", "H 3.192 -0.122 -0.468", "H 2.036 -0.190 0.579", "H -1.313 -2.883 -1.133", "H -2.190 -3.484 -2.261"], "saddle 5": ["C 0.389 -2.419 -2.068", "Si 0.692 -1.128 -0.772", "O 1.901 -1.385 0.360", "O 1.530 0.110 -1.634", "O -0.546 -0.119 -0.362", "Si -1.562 0.238 0.858", "O -1.605 1.852 1.106", "O -3.092 -0.181 0.470", "O -1.017 -0.518 2.214", "F -0.314 -2.513 0.553", "F 0.833 2.735 1.319", "N 2.279 0.698 2.265", "O 1.067 2.564 -1.098", "O -1.482 2.958 -1.525", "O -2.818 -2.835 -0.121", "H 0.735 -3.407 -1.730", "H -0.690 -2.498 -2.272", "H 0.899 -2.170 -3.011", "H 1.669 -2.122 0.948", "H 2.389 -0.113 -2.019", "H -0.711 2.262 1.282", "H -3.176 -1.134 0.210", "H -0.675 -1.407 1.970", "H 1.029 2.649 -0.049", "H 1.898 0.368 3.158", "H 1.724 1.531 1.929", "H 3.260 0.962 2.399", "H 2.213 -0.070 1.561", "H 1.276 1.581 -1.326", "H 0.113 2.745 -1.388", "H -1.750 3.884 -1.636", "H -1.750 2.715 -0.613", "H -1.846 -2.813 0.092", "H -2.862 -3.018 -1.072"]}, "run_times": ["search by a learned potential (OrbMol-v2) plus a model of solvation (34 atoms): 1,099 s on 32 vCPUs (AMD EPYC).", "convergence of saddles, with the descents to their ends, by B3LYP-D4 in C-PCM water, in PySCF, 6 runs (34 atoms): 1,016 to 1,549 s each on 16 vCPUs (AMD EPYC, Intel Xeon).", "relaxation of the lowest candidates by B3LYP-D4 in C-PCM water, in PySCF, 6 runs (34 atoms): 334 to 764 s each on 16 vCPUs (AMD EPYC, Intel Xeon).", "vibrations by B3LYP-D4 in C-PCM water, in PySCF, 10 runs (34 atoms): 1,074 to 2,444 s each on 32 vCPUs (AMD EPYC, Intel Xeon).", "def2-TZVPD single points in PySCF, in four functionals in SMD water, and in ωB97M-V also in C-PCM and a vacuum, 11 runs (34 atoms): 844 to 1,646 s each on 8 vCPUs (AMD EPYC).", "search by a learned potential (OrbMol-v2) plus a model of solvation, 2 runs (17 atoms): 170 to 483 s each on 16 vCPUs (AMD EPYC, Intel Xeon).", "relaxation of the lowest candidates by B3LYP-D4 in C-PCM water, in PySCF (17 atoms): 182 s on 8 vCPUs (AMD EPYC).", "vibrations by B3LYP-D4 in C-PCM water, in PySCF, 2 runs (17 atoms): 161 to 207 s each on 16 vCPUs (AMD EPYC).", "relaxation of the lowest candidates by B3LYP-D4 in C-PCM water, in PySCF, 4 runs (2 to 17 atoms): 12 to 150 s each on 4 vCPUs (AMD EPYC).", "search by a learned potential (OrbMol-v2) plus a model of solvation, 3 runs (2 to 10 atoms): 11 to 208 s each on 4 vCPUs (AMD EPYC).", "vibrations by B3LYP-D4 in C-PCM water, in PySCF, 3 runs (2 to 10 atoms): 7 to 127 s each on 4 vCPUs (AMD EPYC, Intel Xeon).", "def2-TZVPD single points in PySCF, in four functionals in SMD water, and in ωB97M-V also in C-PCM and a vacuum, 5 runs (2 to 17 atoms): 11 to 350 s each on 4 vCPUs (AMD EPYC, Intel Xeon)."]}